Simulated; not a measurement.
{"step": "cyclo[CH(O)CHCHCHCHCH]* → C6H6* + O*", "abbreviations": {"C6H6": "benzene, C6H6"}, "face": "Ru(10-15)", "about": "Part of a network of reactions for the thermal atomic layer deposition of Ru on itself. The slab was cut from the crystal at rev-vdW-DF2's lattice (a = 2.711, c = 4.276 Å), and is 7.2 Å thick, with its lowest 50% of atoms held. It has narrow (0001) terraces, between steps of both close-packed sorts. In rev-vdW-DF2's tests of this slab with Cl, CO and an adatom, a finer k-mesh than the energies' moved an energy of adsorption by up to 0.01 eV (0.6%), a wider cell (where the site was the same) by 0.01 eV (0.6%), and more held layers by 0.13 eV (7.0%), where the percentages are of those energies' mean size.", "method": "Plane-wave PAW DFT in our DFT code. rev-vdW-DF2 made the structures and vibrations, from starts that learned potentials proposed, and r²SCAN+rVV10, optB88-vdW and RPBE are single points on those structures. optB88-vdW is close kin to rev-vdW-DF2, so their agreement shows little, and RPBE has no dispersion, so it binds large fragments too weakly. A star marks what is adsorbed. Each fragment is alone in its cell on a clean face, where a film that grows is crowded and rough. Energies are electronic, with no zero-point energy unless they say so. The slab is Ru80, with its lowest 40 atoms held, in a cell of 1.35 nm² by 22.5 Å, with a dipole correction. Its k-mesh is 2×2 shifted for structures and 3×3 for energies, which are extrapolated from a Gaussian smearing of 0.2 eV. Each energy had a search for lower electronic states. rev-vdW-DF2's also tested for a magnet, and the other methods have spin only where it found one. Wavenumbers are with the slab held still, so by the reduced mass the stretch of a bond to one of its atoms is too low, by up to about half where that atom is much the lighter. Reactants and products are each at their lowest found, and apart, from runs that aren't among those timed here. Atoms count as bonded within 1.22 times the sum of their covalent radii plus 0.1 Å, and hollows of different stacking aren't told apart.", "search": "The learned potential PET-MAD began 18 scans and 40 guesses with the bonds half made, and refined the lowest, which it also tried at 24 other places. Another learned potential climbed from 32 copies of the lowest tops. DFT tried 4 of the lowest paths, and a lower one may exist. Moves between sites and conformers are taken to be faster than the step. One calculator jumped between all these structures, which is the likely cause of any warning on its trajectory's energy.", "known_errors": ["Against 15 barriers of small molecules on Ru, Rh, Ir and NiAl, derived from measurements (three are those of functionals that match molecular beams, one of them RPBE), the mean absolute error was 0.41 eV (46% of the mean size) in rev-vdW-DF2, 0.50 (55%) in r²SCAN+rVV10, 0.35 (39%) in optB88-vdW and 0.16 (18%) in RPBE. On average rev-vdW-DF2 put the 7 from the gas 0.56 eV (77%) too low, the 5 splittings on the surface 0.29 eV (31%) too low and the 3 recombinations 0.28 eV (22%) too high. In rev-vdW-DF2, 29 differences between them of over 0.2 eV (0.87 on average) were 58% off, and 86% had the right sign. So rev-vdW-DF2 missed our pass mark (0.2 eV and 25%, with differences under 50% off and 85% right in sign). RPBE met it. Trends between faces are barely tested. No measured case had a halogen, a precursor or a large ligand, or was on Mo or a silicide.", "A random 162 steps were searched again on PET-MAD alone, about three times as hard and from another seed. In rev-vdW-DF2 its top was over 0.1 eV lower (about 14% of a typical barrier) in 24, and that much higher in 11. Only 10 of the lower ones were converged saddles that lead to the products, and those were at most 0.5 eV lower.", "As a test of the program alone, VASP made r²SCAN+rVV10 single points on the same structures for 1099 steps of smaller fragments without spin. Its barriers differed from our DFT code's by a mean 0.004 eV (0.6% of their mean size), and by at most 0.03."], "outcome": "The top is a saddle that was converged on DFT's forces, with a negative curvature along its mode. DFT relaxations from its two sides gave the structures before and after it. Those could stop at 0.05 eV/Å, so either may be a shelf and no true minimum.", "top_above_the_reactants_eV": {"r²SCAN+rVV10": 0.6, "optB88-vdW": 0.43, "RPBE": 0.48}, "reaction_energy_eV": {"rev-vdW-DF2": -1.36, "r²SCAN+rVV10": -1.45, "optB88-vdW": -1.39, "RPBE": -1.47, "range": "0.11 eV, 8% of their mean size (0.09 eV without RPBE)", "signs": "agree"}, "rates": {"about": "By transition-state theory, at kT/h over the highest in free energy of the top and the two sides, with no tunnelling, diffusion or count of equivalent paths. Where two fragments meet, a constant is per site, and is to be multiplied by both coverages. The adsorbate's atoms vibrate harmonically on a rigid slab, with imaginary modes and those under 50 cm⁻¹ raised to that, which understates the entropy of what is loosely bound.", "°C": [200, 300, 400], "forward": {"rev-vdW-DF2_zero_point_change_to_the_top_eV": -0.02, "rev-vdW-DF2_prefactor_over_the_top_at_300_°C_per_s": "1.3e+13", "log10_rate_constant_per_s": {"rev-vdW-DF2": [7.7, 8.7, 9.4], "r²SCAN+rVV10": [6.9, 8.1, 8.9], "optB88-vdW": [8.7, 9.5, 10.1], "RPBE": [8.1, 9.1, 9.7], "range": [1.8, 1.4, 1.2], "range_without_RPBE": [1.8, 1.4, 1.2]}}, "backward": {"rev-vdW-DF2_zero_point_change_to_the_top_eV": 0.0, "rev-vdW-DF2_prefactor_over_the_top_at_300_°C_per_s": "1.4e+12", "log10_rate_constant_per_s": {"rev-vdW-DF2": [-7.9, -4.4, -2.0], "r²SCAN+rVV10": [-9.7, -5.9, -3.2], "optB88-vdW": [-7.3, -3.9, -1.5], "RPBE": [-8.7, -5.0, -2.5], "range": [2.4, 2.0, 1.7], "range_without_RPBE": [2.4, 2.0, 1.7]}}}, "in_rev-vdW-DF2": {"apart": {"cyclo[CH(O)CHCHCHCHCH]*": "O to 1 Ru; C to 1 Ru (×5)", "C6H6*": "C to 1 Ru (×5)", "O*": "O to 2 Ru"}, "along_the_path": {"before": {"eV_against_the_top_on_the_structures_mesh": -0.41, "parting_O1–C2_Å": 1.45, "bonded": "O to 2 Ru; C to 1 Ru (×5)"}, "top": {"eV_against_the_top_on_the_structures_mesh": 0.0, "parting_O1–C2_Å": 1.91, "bonded": "O to 3 Ru; C to 1 Ru (×5)"}, "after": {"eV_against_the_top_on_the_structures_mesh": -1.05, "parting_O1–C2_Å": 3.01, "bonded": "O to 3 Ru; C to 1 Ru (×4)"}}, "at_the_top": {"bonds_to_the_slab_Å": {"O1–Ru(s)": [2.05, 2.05, 2.35], "C4–Ru(s)": [2.2], "C6–Ru(s)": [2.19], "C8–Ru(s)": [2.33], "C10–Ru(s)": [2.14], "C12–Ru(s)": [2.37]}, "own_bonds_Å": {"C2–C4": 1.45, "C4–C6": 1.45, "C6–C8": 1.45, "C8–C10": 1.42, "C2–C12": 1.47, "C10–C12": 1.44}, "bader_charge_e": -0.91, "bader_charges_e": {"O1": -0.85, "C2": 0.15, "C4": -0.11, "C6": -0.1, "C8": -0.09, "C10": -0.11, "C12": -0.11}, "work_function_eV": {"clean": 4.87, "with_it": 4.31}, "d_band_centre_of_the_bonded_atoms_when_clean_eV": -1.45, "largest_move_of_a_slab_atom_Å": 0.1, "wavenumbers_cm-1": "377i 83 107 157 226 285 344 367 384 441 502 532 557 634 750 767 819 842 865 873 910 958 978 1049 1089 1102 1120 1291 1295 1361 1371 1389 1429 3018 3052 3055 3063 3067 3092", "structure_Å": "O1 0.00 0.00 0.39; C2 1.05 0.78 1.79; H3 0.20 0.49 2.41; C4 2.26 0.00 1.88; H5 2.17 -1.01 2.28; C6 3.54 0.67 1.96; H7 4.40 0.11 2.34; C8 3.60 2.12 2.04; H9 4.53 2.59 2.35; C10 2.40 2.87 2.03; H11 2.36 3.90 2.41; C12 1.20 2.22 1.56; H13 0.28 2.82 1.56; Ru(s) 0.89 -0.17 -1.44; Ru(s) -1.44 0.95 -0.72; Ru(s) -1.15 -1.71 -0.73; Ru(s) 3.19 0.07 -0.11; Ru(s) 2.82 2.77 -0.07"}}, "run_times": ["a search for a fragment's poses with the learned potential PET-MAD (93 atoms): 620 s on 16 vCPUs (AMD EPYC).", "a search for a step's saddles with the learned potential PET-MAD (93 atoms): 874 s on 16 vCPUs (AMD EPYC).", "rev-vdW-DF2 search for a saddle and its ends in our DFT code, with the learned potential PET-MAD choosing the steps, 2 runs (93 atoms): 620 to 3,373 s each on 16 vCPUs (AMD EPYC, Intel Xeon).", "rev-vdW-DF2 relaxation of a slab in our DFT code (80 atoms): 45 s on 16 vCPUs (AMD EPYC).", "rev-vdW-DF2 single point on a slab in our DFT code, with a search for lower electronic states, 3 runs (80 to 93 atoms): 29 to 720 s each on 16 vCPUs (AMD EPYC).", "r²SCAN+rVV10 single point on a slab in our DFT code, with a search for lower electronic states, 2 runs (80 to 93 atoms): 156 to 201 s each on 16 vCPUs (AMD EPYC).", "optB88-vdW single point on a slab in our DFT code, with a search for lower electronic states, 2 runs (80 to 93 atoms): 54 to 90 s each on 16 vCPUs (AMD EPYC).", "RPBE single point on a slab in our DFT code, with a search for lower electronic states, 2 runs (80 to 93 atoms): 37 to 44 s each on 16 vCPUs (AMD EPYC).", "searches for saddles and their ends with a learned potential, and not DFT (93 atoms): 21 s on one shared H100.", "rev-vdW-DF2 force constants of an adsorbate by finite differences in our DFT code, 3 runs (93 atoms): 511 to 791 s each on 16 vCPUs (AMD EPYC)."]}